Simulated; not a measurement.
{"formula": "Rb2Li2RhO4", "space_group": "C2/m", "property": "band gap", "method": {"name": "HSE06, without phonons or spin–orbit coupling", "program": "dft", "known_error": "In our one test on a magnet of a 4d or 5d metal HSE06's gap was about 2 eV wider than the measured one, and in 44 magnetic insulators of 3d metals it missed by 0.7 eV on average."}, "notes": ["The least direct gap is taken within one spin.", "HSE06's band edges were sought on its k-mesh, at points where the ground state's bands lie at or near their edges, and where its own levels pointed to a narrower gap. So a place that symmetry doesn't fix is usually taken from those bands, and is only rough.", "An atomic sphere holds only a third to three quarters of a 4d or 5d ion's spin.", "Coordinates of k are in the reciprocal axes of the conventional cell.", "The remaining notes are on the crystal's structure and ground state.", "r²SCAN can choose the wrong magnetic order, or give one to a crystal that really has none."], "caution": "Some of these results are doubtful; see the notes after them.", "values": {"band_gap_eV": 1.61, "gap_type": "indirect", "valence_top_at": "near k = (0.6, 0.27, −0.15)", "conduction_bottom_at": "near k = (0.31, 0.23, 0.39)", "least_direct_gap_eV": 1.67, "least_direct_gap_at": "near k = (0.54, 0.25, 0.15)", "sizes_of_the_largest_moments_within_atomic_spheres_μB": {"Rh": 0.6}}, "structure": {"cell": {"a": 11.933, "b": 3.285, "c": 6.171, "beta": 107.82}, "sites": [["Rb", "4i", 0.1381, 0, 0.5571], ["Li", "4i", 0.3246, 0, 0.0048], ["Rh", "2a", 0, 0, 0], ["O", "4i", 0.1794, 0, 0.1304], ["O", "4i", 0.4851, 0, 0.1952]], "relaxed_in": "r²SCAN", "starting_structure": "a calculated one from the Alexandria database"}, "ground_state": {"method": "r²SCAN", "program": "dft", "energy_above_hull_meV_per_atom": 5, "band_gap_eV": 0.13, "magnetic_order": "ferromagnetic", "kind_of_order_is_decided_in_this_method": false}, "notes_on_the_results": {"notes": ["Both edges belong to the minority spin.", "HSE06 can hold up moments and open a false gap in a compound of a 4d or 5d metal that is really a metal, as many ruthenates and molybdates are.", "The remaining notes are on the crystal's structure and ground state.", "The magnetic order is undecided, since an order that lay near or below parallel spins in rougher runs has no final run on this structure.", "A distortion to a lower symmetry strains the crystal by up to 0.8% and shifts atoms by up to 0.02 Å, which is averaged out in the structure that is given.", "The ground state leaves out spin–orbit coupling, which is strong on Rh, and can change or remove the moments, and with them the order and any gap."]}, "run_times": {"this_property": ["HSE06 single point with band energies, 2 runs (9 atoms, 72 k-points, spin-polarised): 24 s (bands at 14 k-points) and 54 s (bands at 9 k-points) on 16 vCPUs."]}}